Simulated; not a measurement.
{"formula": "CeGdOs2P2O2", "space_group": "P4mm", "property": "magnetic ground state among collinear orders", "method": {"name": "r²SCAN", "program": "dft", "known_error": "On compounds of Ce, Yb and the actinides in our tests, it told rightly whether a magnet has a net moment or is an antiferromagnet in 29 of 41, and gave moments to 30 of 43 that have no magnetic order. Its competing phases and elements may have used any of our builds. Put on one zero, their energies agreed within 0.13 meV per atom in nine of ten, but about one magnetic run in fifty ended in another state."}, "notes": ["The moments are spins alone, and a site's is that within a sphere whose radius is about 0.4 of its atom's shortest bond.", "The values with spin–orbit coupling rest on a further run, with no atom moved and the spins started along c. All the others leave it out. A small change in Ce's spin doesn't show that the coupling matters little.", "r²SCAN leaves the 4f electron of trivalent Ce at the Fermi level, which can make an insulator a metal. A partly filled 4f shell has several states in r²SCAN, and a calculation can end in one that is up to 0.1 eV per atom above the lowest.", "r²SCAN can give a metal moments that are too large, or that the real one lacks, and can choose the wrong order.", "The moment on Ce is the spin alone, without the orbital moment, which opposes the spin and is usually larger."], "caution": "Some of these results are doubtful; see the notes after them.", "structure": {"cell": {"a": 4.021, "c": 8.025}, "sites": [["Ce", "1a", 0, 0, 0], ["Gd", "1b", 0.5, 0.5, 0.2864], ["Os", "2c", 0.5, 0, 0.6413], ["P", "1a", 0, 0, 0.495], ["P", "1b", 0.5, 0.5, 0.789], ["O", "2c", 0.5, 0, 0.1467]], "relaxed_in": "r²SCAN", "starting_structure": "a calculated one from the Open Quantum Materials Database"}, "values": {"magnetic_order": "ferrimagnetic", "kind_of_order_is_decided_in_this_method": false, "net_moment_μB_per_formula_unit": 6.31, "magnetisation_T": 0.57, "site_moments_μB": {"Ce": -0.66, "Gd": 6.85}, "spin_polarisation_at_fermi_level_percent": -66, "with_spin_orbit": {"sizes_of_spin_moments_μB": {"Ce": 0.64, "Gd": 6.82}, "net_spin_moment_μB_per_formula_unit": 6.32}, "without_it_on_the_same_k_points": {"sizes_of_spin_moments_μB": {"Ce": 0.66, "Gd": 6.85}, "net_spin_moment_μB_per_formula_unit": 6.33}, "list_of_orders_from_another_structure_or_filling": [{"order": "spins opposed in half of the Ce–Gd pairs at 3.66 Å, half of the Ce–Ce pairs at 4.02 Å and 3/4 of the Gd–Gd pairs at 4.02 Å", "energy_meV_per_magnetic_atom": -26}, {"order": "spins opposed in half of the Ce–Gd pairs at 3.66 Å, 3/4 of the Ce–Ce pairs at 4.02 Å and 3/4 of the Gd–Gd pairs at 4.02 Å", "energy_meV_per_magnetic_atom": -25}, {"order": "spins opposed in half of the Ce–Gd pairs at 3.66 Å, half of the Ce–Ce pairs at 4.02 Å and all of the Gd–Gd pairs at 4.02 Å", "energy_meV_per_magnetic_atom": -17.6}, {"order": "the ground state's order (spins opposed in all of the Ce–Gd pairs at 3.66 Å, none of the Ce–Ce pairs at 4.02 Å and none of the Gd–Gd pairs at 4.02 Å)", "energy_meV_per_magnetic_atom": -5.6}, {"order": "parallel spins", "energy_meV_per_magnetic_atom": 0}]}, "ground_state": {"method": "r²SCAN", "program": "dft", "energy_above_hull_meV_per_atom": 0}, "notes_on_the_results": {"notes": ["By their coarse meshes of k-points, the list's energies can be several meV off.", "The polarisation is averaged over about 0.1 eV, and is negative since it favours the minority spin.", "The magnetic order is undecided, since the lowest states are too close to rank with confidence. One of them has a net moment of 0.7 μB per formula unit, and the values are for another. Spins are opposed in all of the Ce–Gd pairs at 3.66 Å and in none of the Ce–Ce pairs at 4.02 Å.", "No state is clearly lower than this one, of those found from nine collinear starts. The list's distances and energies, per Ce or Gd atom, are from rougher runs with fewer k-points, on the structure to which parallel spins first relaxed. With the two compared states relaxed and with the full k-points, this state lies 1.0 meV per Ce or Gd atom below parallel spins. The order that is lowest in the list ends 11.7 meV per Ce or Gd atom above this one. The list leaves out further states, from −8.1 up.", "Parallel spins gain 26 meV per Ce or Gd atom by a distortion that changes the crystal's symmetry, to which an opposed order led, and the comparison allows for that. Much of that gain may come from another filling of the f orbitals, and not from the atoms' moves.", "The list is from before parallel spins gained 26 meV per Ce or Gd atom, so its differences hold much of that gain, and aren't couplings of the spins."]}}